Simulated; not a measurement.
{"formula": "AgNbO3", "space_group": "Pbcm", "property": "an insulator's quasiparticle gap, as photoemission measures it", "method": {"name": "G₀W₀, starting from the crystal as relaxed in r²SCAN", "program": "dft", "settings": {"start": "HSE06"}, "as_run": ["G₀W₀ from HSE06, by the DFT code, on the structure that r²SCAN relaxed in the DFT code, with the screening's full dependence on frequency and without spin–orbit coupling or phonons."], "by_quantity": ["band gap, least direct gap: G₀W₀ from HSE06"], "in_general": "One step of many-body perturbation theory corrects a starting functional's band edges for screened exchange and correlation. Excitons, phonons and spin–orbit coupling, which usually lower absorption edges, are left out. Started from r²SCAN it averaged 0.1 eV above 24 simple solids' measured gaps, and started from HSE06 0.3, scattering by 0.2. Those tests extrapolated the basis, where this calculation takes the DFT code's correction for it, and their errors needn't hold where compact d or f levels form a band edge. The DFT code calculates the quasiparticle levels. Our own scripts extrapolate them in k-points, apply the DFT code's correction for the incomplete basis, interpolate the corrections onto the crystal's denser bands, and for heavy atoms may estimate spin–orbit coupling from its effect in r²SCAN."}, "notes": ["G₀W₀ from HSE06, by the DFT code, on the structure that r²SCAN relaxed in the DFT code, with the screening's full dependence on frequency and without spin–orbit coupling or phonons."], "caution": "Some of these results are doubtful; see the notes after them.", "structure": {"cell": {"a": 5.575, "b": 5.639, "c": 15.579}, "sites": [["Ag", "4c", 0.2414, 0.25, 0], ["Ag", "4d", 0.2377, 0.2201, 0.25], ["Nb", "8e", 0.2565, 0.7182, 0.125], ["O", "4c", 0.8088, 0.25, 0], ["O", "4d", 0.3052, 0.7714, 0.25], ["O", "8e", 0.0415, 0.034, 0.6398], ["O", "8e", 0.461, 0.0413, 0.1102]], "relaxed_in": "r²SCAN", "starting_structure": "a measured one from the Crystallography Open Database"}, "values": {"band_gap_by_G₀W₀_from_HSE06_in_eV": 3.86, "least_direct_gap_by_G₀W₀_from_HSE06_in_eV": 3.91, "excess_of_the_least_direct_gap_over_the_band_gap_by_G₀W₀_from_HSE06_in_eV": 0.05}, "notes_on_the_results": {"notes": ["Band gap by G₀W₀: 3.86 eV, indirect, from Γ to the zone-boundary point k = (0.5, 0.5, 0). The least direct gap is 3.91 eV, at Γ. Other k-points, in another valley or along a flat band, lie so near an edge in energy that whether the gap is direct is too close to tell. Taken at face value, the valence band is 0.04 eV lower at a point near k = (0, 0.25, 0) than at Γ, and the conduction band is 0.02 eV higher at a point near k = (0.32, 0.32, 0) than at the zone-boundary point k = (0.5, 0.5, 0). In r²SCAN the valence-band top lies elsewhere, at a point near k = (0.45, 0.15, 0). G₀W₀ puts the band there 0.09 eV below its own top. Here k is in the reciprocal axes of the conventional cell.", "In HSE06, G₀W₀'s two edge states lie 3.25 eV apart. With bare exact exchange in place of HSE06's exchange and correlation they would lie 12.6 eV apart, so screening takes back 8.8 eV. The quasiparticles' weights Z are 0.77 at the top and 0.81 at the bottom.", "Convergence: 16 k-points, with the screening and the empty bands cut off at 100 eV, give an unconverged 3.52 eV between the final edge states. Extrapolating the mesh, from 4 and 16 points, changes that by 0.00 eV. The DFT code's own correction for the incomplete basis, taken from two further runs on that finer mesh, one without it and one with it and with the program's own choice of bands and screening cutoff, changes those states' separation by +0.35 eV. The numerical error is about ±0.25 eV, mostly from the basis. That error's share from the basis isn't measured for this crystal, but is taken as 40% of the correction, and at least 0.25 eV.", "The compact d levels of Ag converge very slowly with the basis in GW, so where they form a band edge, the gap rests on the DFT code's correction for that basis, and may be off by a few tenths of an eV. Spin–orbit coupling narrows r²SCAN's gap by 0.04 eV."], "on_the_method": {"caveats": ["The compact d levels of Ag converge very slowly with the basis in GW, so where they form a band edge, the gap rests on the DFT code's correction for that basis, and may be off by a few tenths of an eV.", "The numerical error is about ±0.25 eV, mostly from the basis. That error's share from the basis isn't measured for this crystal, but is taken as 40% of the correction, and at least 0.25 eV."], "uncertainty_of_the_calculation": {"band gap": "0.25 eV"}}}, "run_times": {"this_calculation": ["G₀W₀@HSE06 quasiparticle energies with their ground state (40 atoms, 4 k-points, 1,312 bands, 100 eV screening cutoff): 1.8 min on 16 vCPUs (Intel Xeon).", "G₀W₀@HSE06 quasiparticle energies with their ground state (40 atoms, 16 k-points, 1,312 bands, 100 eV screening cutoff): 3.0 min on 60 vCPUs (AMD EPYC).", "G₀W₀@HSE06 quasiparticle energies without the basis correction, with their ground state (40 atoms, 16 k-points, 1,312 bands, 100 eV screening cutoff): 3.4 min on 16 vCPUs (Intel Xeon).", "G₀W₀@HSE06 quasiparticle energies with the basis correction, with their ground state (40 atoms, 16 k-points, 929 bands, 100 eV screening cutoff): 3.6 min on 16 vCPUs (Intel Xeon).", "r²SCAN single point with band energies, 2 runs (40 atoms, 18 k-points): 24 s (bands at 5 k-points) and 29 s (bands at 6 k-points) on 4 vCPUs (AMD EPYC).", "r²SCAN+SOC single point with band energies (40 atoms, 18 k-points, with a search for the band edges over many further k-points): 55 s on 16 vCPUs (AMD EPYC).", "Together these used 5.6 vCPU-hours."]}}